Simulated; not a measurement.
{"formula": "Ba2Ca2OSe2F2", "space_group": "I4/mmm", "property": "orbital make-up of the electronic states", "method": {"name": "r²SCAN, with Löwdin's projections of the states", "program": "our DFT code", "known_error": "In our tests on 61 crystals, our DFT code and VASP agreed within 0.05 eV on a centre and 1 point on a share nine times in ten, but another choice of orbitals often changes a share by 10 to 60% of itself, and typically moves a centre by 0.1 eV, or by 0.3 for an early metal's d and 0.7 for a metal's p."}, "notes": ["Our DFT code projects the states on free atoms' orbitals, made orthogonal by Löwdin's method, and our own script averages over energy, so counts and shares are approximate.", "A shell's centre is the mean energy of the middle 80% of its filled states, over all its element's atoms, and its marks are the means around their 10% and 90% points. Its count includes its share of the bonds, so a formally empty shell has one too.", "What a shell has below the lowest energy that is counted, as in the 2s bands of N, O and F, is left out, so its count can be short.", "Energies are from the valence-band top, and states are counted down to −12 eV, or −17 for Ba 5p. A shell may have gaps between its marks, so its centre is a mean and needn't be a level. Weight in a distant band can pull a mark far out, and the centre too.", "The shares of the highest filled and the lowest empty state are means over any states that are degenerate with them. Those within 0.3 eV can differ, since a flatter band nearby can outweigh that state.", "The rest of the states lies in shells that aren't named, such as most elements' outer s, or in no orbital, as between the atoms. Most metals' empty p shells aren't projected on, so their neighbours' counts and shares take in part of that weight.", "The empty d shells of Ba and Ca are projected on for the shares, and not for the counts.", "The d shells of Ba and Ca are wide enough to take in part of the neighbours' states, so their weight in the filled states can be too high.", "These states are calculated without spin–orbit coupling, which would split Ba 5p and Se 4p.", "The remaining notes are on the crystal's structure and ground state.", "The gap in r²SCAN is typically 20 to 30% too narrow, by our tests."], "values": {"filled_shells": {"Ba 5p": {"electrons_per_atom": 6.0, "centre_eV": -11.72, "lower_mark_eV": -12.0, "upper_mark_eV": -10.9}, "O 2p": {"electrons_per_atom": 5.4, "centre_eV": -1.52, "lower_mark_eV": -2.3, "upper_mark_eV": -0.7}, "Se 4p": {"electrons_per_atom": 5.4, "centre_eV": -0.93, "lower_mark_eV": -1.8, "upper_mark_eV": -0.3}, "F 2p": {"electrons_per_atom": 5.8, "centre_eV": -4.02, "lower_mark_eV": -4.2, "upper_mark_eV": -3.7}}, "shares_within_0.3_eV_of_the_valence_band_top_percent": {"Se 4p": 78, "O 2p": 13, "Ba 5d": 4, "Ca 3d": 2, "F 2p": 1, "the rest": 2}, "shares_within_0.3_eV_of_the_conduction_band_bottom_percent": {"Ca 3d": 53, "Ba 5d": 23, "Se 4p": 2, "F 2p": 1, "the rest": 21}, "shares_of_the_highest_filled_state_percent": {"Se 4p": 77, "O 2p": 12, "Ba 5d": 5, "F 2p": 4, "the rest": 2}, "shares_of_the_lowest_empty_state_percent": {"Ca 3d": 53, "Ba 5d": 22, "Se 4p": 1, "F 2p": 1, "the rest": 23}}, "structure": {"cell": {"a": 4.557, "c": 19.308}, "sites": [["Ba", "4e", 0, 0, 0.1783], ["Ca", "4c", 0, 0.5, 0], ["O", "2a", 0, 0, 0], ["Se", "4e", 0, 0, 0.3973], ["F", "4d", 0, 0.5, 0.25]], "relaxed_in": "r²SCAN", "starting_structure": "a calculated one from the Open Quantum Materials Database"}, "ground_state": {"method": "r²SCAN", "program": "our DFT code", "energy_above_hull_meV_per_atom": 80, "magnetic_order": "none"}, "notes_on_the_results": {"notes": ["The highest energy at which Ba 5p holds most of the states is −11.52 eV, and the next band begins 0.45 eV above that."]}, "run_times": {"this_property": ["Our DFT code, r²SCAN single point with density of states, 2 runs (9 atoms, 6×6×6 k-mesh, 13×13×13 k-mesh for the density of states): 16 s each on 16 vCPUs (AMD EPYC).", "Of these, the runs added for the analysis of the shells (methods run: r²SCAN) used 4.3 vCPU-minutes.", "Of these, the runs added for the analysis of the band edges (methods run: r²SCAN) used 4.3 vCPU-minutes.", "A calculation may also rest on runs that weren't added for it."]}}